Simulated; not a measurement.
{"formula": "KH2PO4", "space_group": "P2_1", "property": "band gap", "method": {"name": "HSE06, without phonons or spin–orbit coupling, but for the values that name the coupling", "program": "dft"}, "values": {"band_gap_eV": 7.28, "gap_type": "direct", "valence_top_at": "Γ", "conduction_bottom_at": "Γ", "least_direct_gap_eV": 7.28, "band_gap_with_spin_orbit_eV": 7.28}, "measured": ["Measured on KH2PO4 (I-42d): band gap 7.0 eV (298 K).", "Measured on KH2PO4 (I-42d): band gap 6.95 eV (298 K).", "Measured on KH2PO4 (tetragonal paraelectric, I-42d): band gap 7.6 eV."], "structure": {"cell": {"a": 7.102, "b": 14.664, "c": 7.46, "beta": 92.23}, "sites": [["K", "2a", 0.0731, 0, 0.3589], ["K", "2a", 0.2028, 0.4692, 0.1242], ["K", "2a", 0.3408, 0.2729, 0.7829], ["K", "2a", 0.3715, 0.7629, 0.729], ["H", "2a", 0.0244, 0.8125, 0.4563], ["H", "2a", 0.0248, 0.6704, 0.9377], ["H", "2a", 0.071, 0.0968, 0.7656], ["H", "2a", 0.2362, 0.862, 0.0639], ["H", "2a", 0.3, 0.6091, 0.4382], ["H", "2a", 0.3282, 0.1555, 0.3939], ["H", "2a", 0.4227, 0.0887, 0.0855], ["H", "2a", 0.4445, 0.9414, 0.5824], ["P", "2a", 0.1248, 0.2511, 0.2728], ["P", "2a", 0.177, 0.7413, 0.2366], ["P", "2a", 0.2908, 0.0049, 0.8732], ["P", "2a", 0.4109, 0.5078, 0.6388], ["O", "2a", 0.0084, 0.6712, 0.8026], ["O", "2a", 0.0034, 0.3228, 0.3585], ["O", "2a", 0.0383, 0.8125, 0.316], ["O", "2a", 0.0656, 0.6642, 0.145], ["O", "2a", 0.1552, 0.0468, 0.721], ["O", "2a", 0.1799, 0.9601, 0.0183], ["O", "2a", 0.2383, 0.2032, 0.4355], ["O", "2a", 0.2528, 0.2842, 0.1327], ["O", "2a", 0.2767, 0.5437, 0.4787], ["O", "2a", 0.279, 0.7959, 0.0858], ["O", "2a", 0.297, 0.464, 0.7788], ["O", "2a", 0.3203, 0.708, 0.3762], ["O", "2a", 0.3996, 0.0912, 0.9516], ["O", "2a", 0.4241, 0.9423, 0.7805], ["O", "2a", 0.4612, 0.9326, 0.4478], ["O", "2a", 0.4646, 0.0873, 0.2957]], "relaxed_in": "r²SCAN", "starting_structure": "a measured one, of the deuterated compound, from the Crystallography Open Database"}, "ground_state": {"method": "r²SCAN", "program": "dft", "energy_above_hull_meV_per_atom": 0, "band_gap_eV": 6.14, "magnetic_order": "none"}, "notes_on_the_results": {"notes": ["Spin–orbit coupling doesn't change the gap in r²SCAN on this structure, and so is taken not to change HSE06's."], "on_the_method": {"known_error": "In our tests on 19 crystals other than halides to which it gave over 6 eV, HSE06 missed the measured gap, mostly an edge of absorption, by 0.65 eV on average, and was usually too narrow."}}, "run_times": {"this_property": ["HSE06 single point with band energies (64 atoms, 8 k-points, bands at 4 k-points): 38 s on 32 vCPUs (Intel Xeon).", "r²SCAN+SOC single point with band energies (64 atoms, 18 k-points, with a search for the band edges over many further k-points): 9.6 min on 16 vCPUs (Intel Xeon).", "Together these used 2.9 vCPU-hours.", "Of these, the runs added for a study of the band edges with spin–orbit coupling (methods run: r²SCAN+SOC) used 2.6 vCPU-hours.", "A calculation may also rest on runs that weren't added for it."]}}